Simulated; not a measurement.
{"formula": "Zr9Mo4Fe", "space_group": "P6_3/mmc", "property": "vacancy", "of": {"defect": "Zr vacancy", "site": ["Zr", "12k", 0.2007, 0.4014, 0.0585], "ends_as": "Fe on Zr's site beside a vacancy of Fe", "charge": 0}, "method": {"name": "r²SCAN supercell, relaxed in a fixed cell", "program": "dft", "known_error": "In 25 pure metals the vacancy's energy was 0.3 eV from the measured one on average and up to 1.1 eV off; no alloy or metallic compound was checked, and of magnetic compounds only two oxides, whose O vacancies were 0.3 and 0.9 eV too high."}, "notes": ["It is in a ferromagnetic supercell of 84 atoms that repeats every 12.2 Å.", "An element's sites are numbered in the order in which the structure lists them.", "The remaining notes are on the crystal's structure and ground state.", "r²SCAN puts the magnetic metals Cr, Fe and Co too low in energy beside many of their compounds, so one that has been made can seem unstable, most of all where that element is among its competing phases.", "r²SCAN can give a metal moments that are too large, or that the real one lacks, and can choose the wrong order."], "caution": "Some of these results are doubtful; see the notes after them.", "values": {"formation_energy_with_its_atom_put_in_its_element_eV": 1.58, "the_same_with_no_atom_moved_eV": 3.79, "element_as": "ω-Zr (space group P6/mmm, lower in r²SCAN than its usual form)", "change_of_net_moment_muB": 1.3}, "structure": {"cell": {"a": 8.832, "c": 8.353}, "sites": [["Zr", "6h", 0.541, 0.082, 0.25], ["Zr", "12k", 0.2007, 0.4014, 0.0585], ["Mo", "2a", 0, 0, 0], ["Mo", "6h", 0.8902, 0.7804, 0.25], ["Fe", "2c", "1/3", "2/3", 0.25]], "relaxed_in": "r²SCAN", "starting_structure": "a calculated one from the Materials Project"}, "ground_state": {"method": "r²SCAN", "program": "dft", "energy_above_hull_meV_per_atom": 38, "magnetic_order": "ferromagnetic", "kind_of_order_is_decided_in_this_method": false}, "notes_on_the_results": {"notes": ["Of the sites that DFT relaxed, the cheapest is Zr2.", "Relaxing moves the nearest atoms: 1 Fe by 2.35 Å inwards; 1 Mo by 0.02 Å inwards. That counts only the distance from the site, and the whole move is up to 2.77 Å. One Fe atom moves into the empty site and leaves its own, so the defect is an antisite beside a vacancy of Fe. The distances that shorten by 0.4 Å or more, to under 3.6 Å, are 1 Fe–Mo from 5.40 to 2.80 Å, 1 Fe–Mo from 5.51 to 2.88 Å, 2 Fe–Zr from 5.14 to 3.09 Å, 2 Fe–Mo from 4.50 to 2.91 Å and 2 Fe–Zr from 4.60 to 3.18 Å.", "A learned potential (PET-OMat) gave DFT its first guesses. It also pushed the atoms around this vacancy to look for other minima, and the lowest that it reached in that way led DFT to the form that counts. Such a search can miss a still lower one. From the undistorted crystal, DFT reached the same energy. Also relaxed: Zr1, 1.41 eV higher (its largest move is Fe's 0.16 Å). That comparison is only on the relaxation's coarser k-points.", "The crystal lies above a mixture that has elemental Zr, so Zr's chemical potential in it may be above the element's, which would raise the energy by as much.", "The remaining notes are on the crystal's structure and ground state.", "The magnetic order is undecided, since the lowest states are too close to rank with confidence."]}, "run_times": {"this_property": ["The learned potential PET-OMat, relaxations of a supercell with a vacancy (83 atoms, 2 defect positions): 49 s on 16 vCPUs (AMD EPYC).", "r²SCAN relaxation in a fixed cell, 4 runs (3×3×3 k-mesh, spin-polarised): from 19 min (83 atoms, 6 steps) to 34 min (84 atoms, 5 steps) on 16 vCPUs (Intel Xeon), summing to 1.7 h.", "r²SCAN single point, 4 runs (spin-polarised): from 59 s (28 atoms, 81 k-points) to 12 min (83 atoms, 3×3×3 k-mesh) on 16 vCPUs (Intel Xeon), summing to 26 min.", "r²SCAN single point (83 atoms, 108 k-points, spin-polarised): 25 min on 32 vCPUs (Intel Xeon).", "Together these used 48 vCPU-hours.", "Its runs, timed or not, include those on the perfect crystal, but not any shared ones behind its element's energy."]}}